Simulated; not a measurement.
{"title": "Cl₂ breaking the last Si–Ge back bond of (*Ge)SiCl₃, on Si₀.₅Ge₀.₅(100)-(2×1), with one Cl on each dimer atom (after 2 Cl₂), at site 4", "sort": "cleavage of the last back bond", "process": "chemical etching, by neutral molecules or atoms in a vacuum, with no ions, light or solvent", "equation": "(*Ge)SiCl₃ + Cl₂(g) → *GeCl + SiCl₄(g)", "notation": "A star marks an atom that is bound to the rest of the solid, a dot a dangling bond, and (g) one molecule or atom in the gas.", "surface": "Si₀.₅Ge₀.₅(100)-(2×1), with one Cl on each dimer atom. The surface had already been through (*Ge)₂(*GeCl)SiCl + Cl₂(g) → (*Ge)₂SiCl₂ + *GeCl₂. Then came (*Ge)₂SiCl₂ + Cl₂(g) → (*Ge)SiCl₃ + *GeCl. Each earlier step gave the lowest such product that a search found, whatever its barrier.", "molecules": ["Cl₂, chlorine"], "series": [{"series": "A molecule breaks one of a surface atom's bonds (the proton's relay: none; the surface: Si₀.₅Ge₀.₅(100)-(2×1), with one Cl on each dimer atom; the site: 4; the bond: to *Ge (a back bond); the atom's end groups: Cl₃; the atom's bonds to the solid: 1; the earlier steps: 2 × Cl₂)", "what_changes": "the etchant", "here": "Cl₂"}, {"series": "A molecule breaks one of a surface atom's bonds (the etchant: Cl₂; the proton's relay: none; the atom's end groups: Cl₃; the atom's bonds to the solid: 1; the earlier steps: 2 × Cl₂; the kind of bond: one to the solid)", "what_changes": "the surface and its site", "here": "Si₀.₅Ge₀.₅(100)-(2×1), with one Cl on each dimer atom; site 4; (*Ge)SiCl₃; bond to *Ge (a back bond)"}, {"series": "A molecule breaks one of a surface atom's bonds (the etchant: Cl₂; the proton's relay: none; the surface: Si₀.₅Ge₀.₅(100)-(2×1), with one Cl on each dimer atom; the site: 4; the atom's end groups at first: Cl; the kind of bond: one to the solid; the earlier steps' gas: Cl₂)", "what_changes": "the number of earlier steps on that atom, and where an atom has unlike bonds the one that breaks", "here": "2, (*Ge)SiCl₃, bond to *Ge (a back bond)"}, {"series": "A molecule breaks one of a surface atom's bonds (the etchant: X₂; the proton's relay: none; the surface: Si₀.₅Ge₀.₅(100)-(2×1), with one X on each dimer atom; the site: atom 53, (*Ge)SiX₃; the bond: to *Ge (a back bond); the atom's end groups: X₃; the atom's bonds to the solid: 1; the earlier steps: 2 × X₂)", "what_changes": "the halogen X", "here": "Cl"}], "method": {"slab": "The slab was cut from the bulk crystal, with 7 atomic layers and an H-capped back. The lowest 2 layers and their H are held. For this record DFT relaxed all but the 32 held atoms of the slab's 84 (Ge₂₈Si₂₈H₁₆Cl₁₂), in a periodic cell of 11.07 by 11.07 Å at 90° (1.22 nm²) that is 25 Å high. The cell's sides and the held atoms' places were set beforehand, with our DFT code, another plane-wave PAW code.", "dft": "Plane-wave PAW DFT in VASP 6.6.1, with a cutoff of 500 eV, a 2×2 mesh of k-points shifted from Γ by 0.5 and 0.5 of a step, Gaussian smearing of 0.01 eV and a dipole correction. Each gas is one molecule in a box, at the same cutoff. The PAW datasets are VASP's Cl_h, Ge_GW, Ge_d, H_GW and Si, whose projectors are applied in real space on slabs. Of an element's two, the one with the d shell as valence is for its atoms in the bonds that the search named, those that leave, those bound to N, O or F before the step, and a gas's. Structures were converged on r²SCAN+rVV10's own forces, to 0.03 eV/Å unless a doubt says otherwise, by our optimiser, in which a learned potential only chooses the next point. Each energy is then a single point from a fresh start, with its total moment held at a whole number. Where a closed shell on a slab had orbitals that polarise easily, or a narrow gap, a start with opposed moments was tried too, and a triplet if that won, if the gap was narrow or, in r²SCAN+rVV10, if one atom had filled and empty levels close together. A molecule with a small gap was tried at other total moments. Other methods began from r²SCAN+rVV10's moments, and on a slab kept an open shell's total. The lowest state is given, and that search can miss a lower one. The values in HSE06-D3(BJ), rev-vdW-DF2 and RPBE are such single points on r²SCAN+rVV10's structures, and not those methods' own minima or saddles. RPBE has no dispersion term, so can put a state that dispersion binds, as it does a large adsorbed molecule, far too high. Short launches in RPBE start each run, seed its spins, and print the charges of r²SCAN+rVV10's orbitals, which they then hold still. Their energies and forces, of which VASP can warn, aren't used. HSE06's exact exchange is on VASP's coarser grid (PRECFOCK = Fast), which by an estimate puts about 1% of such cases off by 0.02 to 0.05 eV, or over 10% of a small value.", "search": "Paths were searched with the potential PET-MAD (PET-MAD-S 1.6, learned from r²SCAN without spin), with D3(BJ) added. From 1 choice of reacting atoms it relaxed 80 poses with the bonds half made, tried to climb from 16 of them to saddles, and drove the bonds from 26 other starts, and found 0 paths. A path, or another reaction altogether, may exist. Beside those counts, a second search from 40 new starts, with another learned potential, offered DFT no further path. Paths that begin after some other reaction were refused. That was so for 1 of the first search's tries, so another reaction may come first. The lowest product was also sought by a second search, from new starts. A further try sought open lines along which to lead the etchant to the bond, but none looked promising in PET-MAD, so DFT followed none.", "zero_point_terms": "They are harmonic, from the vibrations of 11 atoms at and around the reacting bonds, with all the others held. DFT's are from central differences of 0.03 Å, which soften the turning of an X–H, so that a free H₂'s or HF's reads up to about 200i cm⁻¹. "}, "known_errors": ["Where 17 saddles from the same search were set against experiments, mostly for small molecules on silicon and metals, r²SCAN+rVV10's energy from the gas was off by 0.38 eV on average (70% of their mean size), and too low in 16. Against seven measured activation energies of eliminations from silanes, halodisilanes and germanes in the gas, r²SCAN+rVV10 with zero-point terms was off by 0.18 eV on average (8%), and missed our mark on the changes between like reactions (0.28 eV off, or about 100% of their mean size). On those molecules ωB97M-V (7%) and CCSD(T) (5%) met our marks. The highest step of one atom's removal didn't predict the measured activation energies of eight whole etches of Si and SiO₂, and missed our mark. Three of those, all by halogens or their atoms, had a stage for which no path to a stable product was found, and the other five were off by 0.8 eV on average (about 80%). These checks, and any counts of repeated searches, are from calculations in our DFT code, another code. The quickest 26 of 28 steps that were searched afresh in both codes had the same sort of outcome, though in one a search found only a part of the path. Their r²SCAN+rVV10 barriers and other energies differed by a mean 0.018 eV (under 2%), and by at most 0.05 eV but for two reaction energies (0.13 and 0.28 eV), whose searches probably found different products. The other 2 weren't compared.", "In a random 44 steps with a whole barrier, a harder search from another seed moved that by a mean 0.04 eV (3%), and lowered no highest saddle by over 0.05 eV, but in two it found only a barrier 0.3 or 0.5 eV (5 or 48%) higher. Of eight with a partial or stray path, it lowered one by 1.05 eV (75% of those barriers' mean). Of 11 with no barrier, it gave a saddle in one. ", "Energies are electronic ones, extrapolated to no smearing, with no zero-point, thermal or entropy terms and no spin–orbit coupling. They hold for this slab and coverage, and the slab's size wasn't varied for this case.", "A surface that earlier steps prepared may not be in its lowest form. ", "The earlier steps leave the group in a pit, where its neighbours' new atoms can press on it, and its leaving relieves that strain. "], "doubts": ["In this step both of the molecule's halves form new bonds. A step in which one atom is taken and the rest escapes as a radical wasn't searched, and may be easier.", "The alloy is one random arrangement, with each layer half Ge and every dimer Si–Ge, whereas Ge gathers at a real face.", "Some of these results are doubtful; see the notes after them."], "reacting_bonds": {"mechanism_searched": "The reacting Si atom gains Cl, and the Ge atom from which it parts gains Cl.", "where_the_product's_search_began": "directly", "bonds_to_form": ["Si53–Cl85", "Ge45–Cl86"], "bonds_to_break": ["Cl85–Cl86", "Si53–Ge45"]}, "outcome": "No path for this step was found, so the barrier is unknown. The search ended thus: “The search with the potential found no path.” The product is the lowest that a separate search with the potential found, relaxed by DFT.", "values": [{"quantity": "barrier", "definition": "No path was found.", "eV": null}, {"quantity": "reaction energy", "definition": "The energy of the products apart less that of the reactants apart. It's negative where the step releases energy.", "eV": {"r²SCAN+rVV10": -4.16, "HSE06-D3(BJ)": -3.85, "rev-vdW-DF2": -3.8, "RPBE": -5.02}, "agreement": "The slab's 3 methods with dispersion agree on the sign, and span 0.36 eV, or 9% of r²SCAN+rVV10's value. RPBE, without dispersion, has the same sign as r²SCAN+rVV10.", "zero_point_term_to_add_eV": {"r²SCAN+rVV10": 0.04}}], "states": {"about": "All of these are r²SCAN+rVV10's, unless a key names another method. An atom's number is its place in the cell, and a bonded neighbour is any atom within about 1.3 times the sum of the covalent radii, which at a saddle can be a mere contact. A slab's gap and edges are those of the whole thin slab at its k-points, surface states and underside included, so they aren't the material's own. Those points omit Γ, so they can overstate even the slab's gap, and serve only to compare states. Where a molecule has no bound empty level, its LUMO is a state of its box. The dipole is the whole cell's, and is positive where its positive end is on top. Bader's charges are left out where their basins were doubtful, and on a slab with covalent bonds between like atoms, where their signs can mislead. Hirshfeld's are on another scale, and are usually several times smaller. ", "in_order": [{"state": "the surface before the step", "is": "a minimum", "lengths_Å": {"Si53–Ge45": 2.55}, "bonded_neighbours_Å": {"Ge45": "Si37 2.47, Si40 2.52, Si53 2.55, Ge52 2.49", "Si53": "Cl77 2.07, Cl83 2.07, Cl81 2.08, Cl84 2.68, Ge45 2.55"}, "hirshfeld_charges_e": {"Ge45": -0.01, "Si53": 0.24}, "gap_eV": {"r²SCAN+rVV10": 1.55, "HSE06-D3(BJ)": 1.97}, "band_edges_from_the_vacuum_eV": {"r²SCAN+rVV10": {"highest_filled": -6.47, "lowest_empty": -4.92}, "HSE06-D3(BJ)": {"highest_filled": -6.75, "lowest_empty": -4.78}}, "dipole_e_Å": -1.0}, {"state": "the arriving gas", "is": "a molecule of Cl₂", "lengths_Å": {"Cl85–Cl86": 1.99}, "bonded_neighbours_Å": {"Cl85": "Cl86 1.99", "Cl86": "Cl85 1.99"}, "hirshfeld_charges_e": {"Cl85": 0.0, "Cl86": 0.0}, "homo_lumo_gap_eV": {"r²SCAN+rVV10": 3.5, "HSE06-D3(BJ)": 4.8}}, {"state": "the surface after the step", "is": "a minimum", "lengths_Å": {"Ge45–Cl86": 2.2}, "bonded_neighbours_Å": {"Ge45": "Cl86 2.20, Si37 2.38, Si40 2.39, Ge52 2.44", "Cl86": "Ge45 2.20, Ge46 2.75"}, "hirshfeld_charges_e": {"Ge45": 0.08, "Cl86": -0.06}, "gap_eV": {"r²SCAN+rVV10": 1.41, "HSE06-D3(BJ)": 1.79}, "band_edges_from_the_vacuum_eV": {"r²SCAN+rVV10": {"highest_filled": -6.32, "lowest_empty": -4.91}, "HSE06-D3(BJ)": {"highest_filled": -6.56, "lowest_empty": -4.77}}, "dipole_e_Å": -0.98, "other_bonds_since_the_reactants": "Ge46–Cl86 formed"}, {"state": "the leaving gas", "is": "a molecule of SiCl₄", "lengths_Å": {"Si53–Cl85": 2.02}, "bonded_neighbours_Å": {"Si53": "Cl77 2.02, Cl85 2.02, Cl81 2.02, Cl83 2.02", "Cl85": "Si53 2.02"}, "hirshfeld_charges_e": {"Si53": 0.34, "Cl85": -0.09}, "homo_lumo_gap_eV": {"r²SCAN+rVV10": 7.12, "HSE06-D3(BJ)": 7.91}}]}, "structures": {"about": "Positions in Å of the reacting groups and the atoms that hold them, with the vacuum along +z. The minima and saddles are r²SCAN+rVV10's. The slab is periodic in its plane, so two bonded atoms may be printed a cell apart.", "the surface before the step": "Si37 8.32 5.50 12.55; Si40 11.04 2.84 12.72; Ge45 9.60 4.24 14.25; Ge46 12.63 7.00 13.76; Ge52 7.54 3.23 15.19; Si53 10.31 4.80 16.63; Cl77 10.68 2.77 16.84; Cl81 8.44 5.27 17.42; Cl83 11.48 5.51 18.19; Cl84 12.57 5.32 15.29", "the surface after the step": "Si37 8.26 5.58 12.33; Si40 11.10 2.72 12.42; Ge45 9.51 4.04 13.63; Ge46 12.75 6.99 14.19; Ge52 7.75 3.30 15.14; Cl84 13.51 5.91 16.06; Cl86 10.86 5.14 14.97"}, "notes_on_the_results": {"doubts": ["The layer is crowded, with a Cl of the reacting atom 3.11 Å from another atom's, and the energies include that strain or its relief."]}, "run_times": ["search for the lowest product with the learned potential PET-MAD and D3(BJ), 4 runs (82 to 86 atoms): 144 to 367 s each on 16 vCPUs (AMD EPYC, Intel Xeon).", "r²SCAN+rVV10 relaxation in VASP, with the learned potential PET-MAD choosing the steps, 3 runs (80 to 82 atoms): 607 to 644 s each on 16 vCPUs (AMD EPYC).", "r²SCAN+rVV10 single point in VASP, after a rough start in RPBE, 15 runs (80 to 86 atoms): 226 to 889 s each on 32 vCPUs (AMD EPYC, Intel Xeon).", "r²SCAN+rVV10 relaxation of a molecule in VASP, with the learned potential PET-MAD choosing the steps, 3 runs (2 to 5 atoms): 74 to 96 s each on 8 vCPUs (AMD EPYC).", "r²SCAN+rVV10 single point of a molecule in VASP, after a rough start in RPBE, 3 runs (2 to 5 atoms): 130 to 138 s each on 8 vCPUs (AMD EPYC).", "r²SCAN+rVV10 relaxation in VASP, with the learned potential PET-MAD choosing the steps, 12 runs (81 to 86 atoms): 353 to 2,012 s each on 32 vCPUs (AMD EPYC, Intel Xeon).", "relaxations with the learned potential PET-MAD and D3(BJ) (84 atoms): 185 s on 8 vCPUs (AMD EPYC).", "search for the step's paths with the learned potential PET-MAD and D3(BJ), 2 runs (86 atoms): 2,088 to 2,921 s each on 16 vCPUs (AMD EPYC, Intel Xeon).", "starts for a second search with the learned potential PET-MAD and D3(BJ), 2 runs (86 atoms): 164 to 366 s each on 8 vCPUs (AMD EPYC, Intel Xeon).", "searches for saddles and their ends with a learned potential, and not DFT, 2 runs (86 atoms): 59 to 344 s each on one shared H100.", "first guesses at the step's saddles with the learned potential PET-MAD and D3(BJ) (86 atoms): 291 s on 16 vCPUs (AMD EPYC).", "relaxations with a learned potential, and not DFT (81 atoms): 19 s on one shared H100.", "checks of the proposed structures with the learned potential PET-MAD and D3(BJ) (86 atoms): 36 s on 8 vCPUs (Intel Xeon).", "rev-vdW-DF2 single point of a molecule in VASP, after a rough start in RPBE, 2 runs (2 to 5 atoms): 45 to 137 s each on 8 vCPUs (AMD EPYC).", "RPBE single point of a molecule in VASP, after a rough start in RPBE, 2 runs (2 to 5 atoms): 24 to 50 s each on 8 vCPUs (AMD EPYC).", "HSE06-D3(BJ) single point of a molecule in VASP, after a rough start in RPBE, 2 runs (2 to 5 atoms): 31 s each on 8 vCPUs (AMD EPYC).", "rev-vdW-DF2 single point in VASP, after a rough start in RPBE, 5 runs (81 to 86 atoms): 218 to 548 s each on 16 vCPUs (AMD EPYC, Intel Xeon).", "RPBE single point in VASP, after a rough start in RPBE, 5 runs (81 to 86 atoms): 221 to 425 s each on 16 vCPUs (AMD EPYC, Intel Xeon).", "HSE06-D3(BJ) single point in VASP, after a rough start in RPBE, 5 runs (81 to 86 atoms): 814 to 1,763 s each on 32 vCPUs (AMD EPYC, Intel Xeon).", "r²SCAN+rVV10 force constants by finite differences in VASP, 5 runs (81 to 86 atoms): 4,235 to 8,381 s each on 32 vCPUs (AMD EPYC).", "r²SCAN+rVV10 force constants by finite differences in VASP, 2 runs (2 to 5 atoms): 271 to 811 s each on 8 vCPUs (AMD EPYC).", "r²SCAN+rVV10 search for saddles and their ends in VASP, with the learned potential PET-MAD choosing the steps (86 atoms): 88,869 s on 32 vCPUs (Intel Xeon).", "search for open lines to the bond with the learned potential PET-MAD and D3(BJ) (86 atoms): 514 s on 16 vCPUs (AMD EPYC)."]}